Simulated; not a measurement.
{"formula": "PrNdGeI2", "space_group": "P3m1", "property": "relaxed structure and formation energy", "method": {"name": "r²SCAN+rVV10", "program": "our DFT code", "known_error": "On layered crystals in our tests, it missed measured formation enthalpies by 0.08 eV per atom and volumes by 1.9% on average. Its competing phases and elements may have used any of our builds. Put on one zero, their energies agreed within 0.13 meV per atom in nine of ten, but about one magnetic run in fifty ended in another state."}, "notes": ["The values with spin–orbit coupling rest on a further run, with no atom moved. All the others leave it out. In our tests on six compounds, our DFT code and VASP differed by 0.01 eV per atom on average in the coupling's effect on the formation energy.", "The hull is built from a list of measured and predicted phases of these elements, in the same method. Most of those were relaxed by a learned potential and then loosely by DFT, which in a few left the potential's cell as it was.", "A label such as I1 counts that element's sites, in the structure's order.", "Our list of phases has no other structure of this formula, so none was compared.", "Pr and Nd are calculated as trivalent, with their 4f electrons held in the core, so those moments and levels are left out. Their PAW files are pslibrary's, regenerated with an added f projector that was set by agreement with VASP.", "Its values with spin–orbit coupling are our DFT code's without it, plus the changes that VASP finds in r²SCAN, since our DFT code can't add it with our PAW files that hold 4f electrons in the core."], "caution": "Some of these results are doubtful; see the notes after them.", "values": {"formation_energy_eV_per_atom": -1.441, "energy_above_hull_meV_per_atom": 2, "band_gap_eV": 0.25, "gap_is_direct": false, "least_direct_gap_eV": 0.48, "density_g_per_cm3": 5.69, "volume_Å3_per_atom": 35.72, "magnetic_order_without_4f_moments": "none", "formation_energy_with_spin_orbit_eV_per_atom": -1.426, "dimensions_of_bonding": 2, "is_polar": true, "nearest_neighbours_Å": {"Nd–Ge": 3.0, "Pr–Ge": 3.02, "Nd–I": 3.24, "Pr–I": 3.26}, "neighbours": {"Pr": "3 Ge at 3.02 Å and 3 I at 3.26 Å", "Nd": "3 Ge at 3.00 Å and 3 I at 3.24 Å", "Ge": "3 Nd at 3.00 Å and 3 Pr at 3.02 Å", "I1": "3 Nd at 3.24 Å", "I2": "3 Pr at 3.26 Å"}, "lowest_mixture_of_other_formulas": [{"formula": "Nd2GeI2", "space_group": "R-3m", "share_of_atoms": 0.5, "formation_energy_eV_per_atom": -1.447, "structure_is_by_analogy": true}, {"formula": "Pr2GeI2", "space_group": "R-3m", "share_of_atoms": 0.5, "formation_energy_eV_per_atom": -1.44, "structure_is_by_analogy": true}], "energy_above_that_mixture_meV_per_atom": 2}, "structure": {"cell": {"a": 4.367, "c": 10.814}, "sites": [["Pr", "1a", 0, 0, 0], ["Nd", "1b", "1/3", "2/3", 0.3043], ["Ge", "1c", "2/3", "1/3", 0.1534], ["I", "1a", 0, 0, 0.4923], ["I", "1b", "1/3", "2/3", 0.809]], "relaxed_in": "r²SCAN+rVV10", "before_relaxation": {"source": "a calculated one from the Open Quantum Materials Database", "space_group": "P3m1", "cell": {"a": 4.401, "c": 11.211}, "sites": [["Pr", "1a", 0, 0, 0], ["Nd", "1b", "1/3", "2/3", 0.2946], ["Ge", "1c", "2/3", "1/3", 0.1484], ["I", "1a", 0, 0, 0.4755], ["I", "1b", "1/3", "2/3", 0.8164]]}}, "notes_on_the_results": {"notes": ["DFT reaches this structure both by itself and after a learned potential has taken the relaxation's first steps. No distortion of lower symmetry was looked for, except any that an order of spins or orbitals brings, so the crystal may be unstable against one.", "With a gap as narrow as this crystal's, r²SCAN+rVV10 can put the wrong valley lowest, as it does in Ge.", "Through its 3 I, Pr shares corners with 6 Pr (Pr–I–Pr 84°). Through its 3 I, Nd shares corners with 6 Nd (Nd–I–Nd 85°). That count leaves out Ge.", "The strongest bonds, judged by their lengths, form layers, and the shortest contact between those is I–I at 4.25 Å.", "The formation energy is relative to double hcp Pr, double hcp Nd, diamond Ge and solid I₂.", "Holding 4f in the core leaves false steps in formation energy from one lanthanide to the next. The energy above the hull mostly cancels these steps. A frozen 4f shell overstates the lanthanides' contraction. In our r²SCAN tests against measured cells, insulators' volumes were typically 2% too large with Pr or Nd and 1 to 2% too small with Dy to Tm, against 0.5% too large with Y, La or Lu. Nd is really divalent in salts such as its diiodide, but is held trivalent here. So this crystal may really lie above a mixture that holds Nd²⁺.", "No moments survive from a start with parallel spins.", "The band gap is indirect, from Γ to M. The least direct gap lies at M. The calculation leaves out spin–orbit coupling, which may narrow or close its gap. In our tests on 207 iodides, it took 0.2 eV off the gap in the median, and up to 0.5.", "In VASP's r²SCAN, the gap with spin–orbit coupling is 0.17 eV, against 0.28 eV without it. Its band edges weren't searched for again with spin–orbit coupling, so its gap with that may be too wide. Its two gaps alone don't show whether spin–orbit coupling has inverted the bands. That doesn't show what the gap in our DFT code's r²SCAN+rVV10 would be with the coupling.", "In r²SCAN+rVV10, a gap as narrow as this crystal's is often half the real one, or less."]}, "run_times": {"relaxation_and_ground_state": ["The learned potential PET-OMat, first guess at the structure, which DFT may not use (5 atoms): 12 s on 4 vCPUs (AMD EPYC).", "Our DFT code, r²SCAN+rVV10 single point, 6 runs (5 atoms): from 7 s (72 k-points, light settings) to 27 s (288 k-points) on 4 vCPUs (Intel Xeon), summing to 89 s.", "Our DFT code, r²SCAN+rVV10 relaxation, 5 runs (5 atoms): from 14 s (50 k-points, 6 steps) to 27 s (144 k-points, 8 steps) on 4 vCPUs (Intel Xeon), summing to 1.7 min.", "Our DFT code, r²SCAN+rVV10 single point with band energies, 2 runs (5 atoms, 144 k-points): 18 s (bands at 8 k-points) and 33 s (bands at 70 k-points) on 4 vCPUs (Intel Xeon)."]}}